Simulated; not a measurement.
{"formula": "Ba12Pd5In", "space_group": "Immm", "property": "orbital make-up of the electronic states", "method": {"name": "r²SCAN, with Löwdin's projections of the states", "program": "our DFT code", "known_error": "In our tests on 61 crystals, our DFT code and VASP agreed within 0.05 eV on a centre and 1 point on a share nine times in ten, but another choice of orbitals often changes a share by 10 to 60% of itself, and typically moves a centre by 0.1 eV, or by 0.3 for an early metal's d and 0.7 for a metal's p."}, "notes": ["Our DFT code projects the states on free atoms' orbitals, made orthogonal by Löwdin's method, and our own script averages over energy, so counts and shares are approximate.", "The remaining notes are on the crystal's structure and ground state.", "r²SCAN can give a metal moments that are too large, or that the real one lacks, and can choose the wrong order."], "caution": "Some of these results are doubtful; see the notes after them.", "structure": {"cell": {"a": 11.035, "b": 11.407, "c": 11.704}, "sites": [["Ba", "8l", 0, 0.1818, 0.1979], ["Ba", "8m", 0.3115, 0, 0.3271], ["Ba", "8n", 0.3099, 0.1834, 0], ["Pd", "2a", 0, 0, 0], ["Pd", "4g", 0, 0.3745, 0], ["Pd", "4j", 0.5, 0, 0.1191], ["In", "2c", 0.5, 0.5, 0]], "relaxed_in": "r²SCAN", "starting_structure": "a calculated one from the Alexandria database"}, "values": {"filled_shells": null, "shares_at_the_fermi_level_percent": null}, "ground_state": {"method": "r²SCAN", "program": "our DFT code", "energy_above_hull_meV_per_atom": 44, "magnetic_order": "ferromagnetic"}, "notes_on_the_results": {"notes": ["A run for this analysis departs from the ground state's: a moment differs by 1.51 μB. So one of the two isn't converged, or they are in different states. For that reason its figures, which follow, don't count as the crystal's values. Filled states per atom, of the shells that this analysis covers, with their centre, and in brackets their mean energies around the 10% and the 90% mark: Ba 5p, 6.0 electrons at −14.34 eV (−14.65 to −14.08); Pd 4d, 9.7 electrons at −2.76 eV (−3.33 to −2.28); In 5s, 1.8 electrons at −4.80 eV (−4.88 to −3.35); In 5p, 3.3 electrons at −0.67 eV (−1.87 to −0.12). Energies are from the Fermi level, and states are counted down to −12 eV, or −17 for Ba 5p, In 5s and In 5p. A shell may have gaps between its marks, and a little weight in a distant band can pull either one far out.", "A run for this analysis departs from the ground state's: a moment differs by 1.51 μB. So one of the two isn't converged, or they are in different states. For that reason its figures, which follow, don't count as the crystal's values. States at the Fermi level, per eV and per atom of each element: Ba 5d 0.754, Pd 4d 0.071, In 5s 0.004 and In 5p 1.386. So the states there are 70% Ba 5d, 3% Pd 4d, 11% In 5p and 16% in other orbitals. The d shell of Ba is wide enough to take in part of its neighbours' states, so its share can be too high. All the states, of both spins, per eV and atom: 0.719 at the Fermi level. Below it they average 0.775 over 0.3 eV and 0.695 over 1.5 eV, and above it 1.072 and 1.065. Within 1.5 eV of the Fermi level, and averaged over about 0.1 eV, that density is highest (1.79) at +1.45 eV. It is lowest (0.18) at the lower end of that range.", "The remaining notes are on the crystal's structure and ground state.", "In its magnetic order, a distortion shifts atoms by up to 0.03 Å, which is averaged out in the structure that is given."]}, "run_times": {"this_property": ["Our DFT code, r²SCAN single point with density of states, 4 runs (36 atoms, 48 k-points, 245-point k-mesh for the density of states, spin-polarised): 36 to 86 min each on 16 vCPUs (Intel Xeon), summing to 3.3 h.", "Our DFT code, r²SCAN single point with density of states, 4 runs (36 atoms, 144 k-points, 245-point k-mesh for the density of states, spin-polarised): 37 to 52 min each on 32 vCPUs (Intel Xeon), summing to 3.0 h.", "Together these used 149 vCPU-hours.", "Of these, the runs added for the analysis of the shells (methods run: r²SCAN) used 73 vCPU-hours.", "Of these, the runs added for the analysis of the Fermi level (methods run: r²SCAN) used 76 vCPU-hours.", "A calculation may also rest on runs that weren't added for it."]}}